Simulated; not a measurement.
{"formula": "CaSb2O6", "space_group": "P-31m", "property": "point defect", "of": {"defect": "F on O's site"}, "method": {"name": "r²SCAN supercell at one k-point, searched from several starting structures in PBEsol, corrected for its size, and set against HSE06's band edges", "program": "VASP 6.6.1, with our DFT code for the band edges and the permittivity, and pydefect 0.10.1 for the correction"}, "notes": ["Charges from +1 to −1 were calculated, in a supercell of 72 atoms whose images lie 10.1 Å apart. There, at one mean-value k-point, away from Γ, VASP relaxed eleven defect structures with PBEsol, and then, with r²SCAN, the best at each charge that the defect held. A relaxation stops, often at its first step in the second functional, once it is predicted to gain under 4 meV more in the first or 8 meV in the second, and that gain is counted. One that runs out of steps may have up to 50 meV left. The size correction (after Kumagai and Oba) uses a static permittivity of 7.1 to 9.8 by axis.", "The remaining notes are on the crystal's structure and ground state.", "The gap in r²SCAN is typically 20 to 30% too narrow, by our tests."], "caution": "Some of these results are doubtful; see the notes after them.", "structure": {"cell": {"a": 5.257, "c": 5.032}, "sites": [["Ca", "1a", 0, 0, 0], ["Sb", "2d", "1/3", "2/3", 0.5], ["O", "6k", 0.3682, 0, 0.2832]], "relaxed_in": "r²SCAN", "starting_structure": "a measured one from the Crystallography Open Database"}, "values": {"host_band_gap_eV": 4.78, "stable_charges": [1, 0], "further_charges_may_be_stable": true, "transition_levels": [{"charges": "+1/0", "above_valence_band_eV": null, "below_conduction_band_eV": null}], "formation_energy_with_fermi_level_at_valence_band_top_eV": {"+1": -2.17, "0": null, "-1": 6.36}, "formation_energy_with_fermi_level_in_mid_gap_eV": 0.23, "growth_for_these_energies": {"favours_the_defect": "most", "chemical_potentials_from_elements_at_0_K_eV": {"F": -2.65, "O": -1.1}, "in_equilibrium_with": ["solid CaF₂ from the Materials Project", "solid SbO₂ from the Materials Project"]}, "unpaired_electrons": {"+1": 0, "0": 1}}, "ground_state": {"method": "r²SCAN", "program": "our DFT code", "energy_above_hull_meV_per_atom": 0, "magnetic_order": "none"}, "notes_on_the_results": {"notes": ["Aligned by the mean electrostatic potential, HSE06's valence-band top lies 0.86 eV below r²SCAN's, and its conduction-band bottom 0.32 eV above r²SCAN's, whose gap is 3.59 eV with the supercell's settings. These values leave out spin–orbit coupling, which hardly changes the ground state's gap. Unless it is said below, a deep level stays put while those edges move, so its depth changes by that edge's shift.", "It isn't known whether the defect can turn negative.", "At a charge of +1, it has 2 Sb at 2.15 Å, 1 Ca at 2.49 Å and 1 O at 2.56 Å, where O had 2 Sb at 1.99 Å, 1 Ca at 2.40 Å and 1 O at 2.58 Å. At a charge of 0 the defect has the localised electron. 34% of its orbital is on one Sb, with 50% in all on four O and 6% on one F nearby. The Sb's 5 bonds to O, of 1.96 Å, lengthen by between 0.03 and 0.12 Å, and its bond to F, of 2.15 Å, lengthens by 0.35 Å.", "At a charge of −1 it or the atoms near it can rearrange, but the best such structure that was found misses being stable by 0.13 eV where it comes nearest: it has 1 Sb at 2.02 Å and 1 Ca at 2.27 Å, where O had 2 Sb at 1.99 Å and 1 Ca at 2.40 Å (of which 1 Sb is now 2.68 Å away), and lies 0.8 Å off the site.", "The following capture's numbers are only for information, and aren't settled, since the energy of one of its two charges isn't. At a charge of 0 the defect can capture a hole from the valence-band top, which frees 3.62 eV. The atoms then move, by 2.9 amu^½ Å in mass-weighted distance, and give 1.60 eV to phonons, so the emission peaks at 2.01 eV. Of that relaxation, 0.35 eV is the correction for the cell's size, mostly for the ions' polarisation beyond it. The motion and its forces are only those within the cell. By the forces that set off that motion, the phonons' mean energy is 58 meV, and so the Huang–Rhys factor is 28. That makes the band 0.72 eV wide at half its height in the cold, and 0.80 eV at 300 K. The two states' parabolas cross 0.63 eV up, which is the classical barrier to capture without light. Any error in HSE06's gap passes into these energies.", "At a charge of 0 the electron is loosely trapped. In our tests such ones came out up to 1.1 eV deeper than in HSE06, so that charge's energy and levels aren't settled.", "These numbers aren't settled, and are only for information. With the Fermi level at the valence-band top, the formation energy came out at 1.45 eV at a charge of 0. A localised carrier's energy is from an orbital of the distorted cell without it, and moves with its band edge from r²SCAN to HSE06. Counted from the valence-band top, the runs put the level (+1/0) at 3.62 eV.", "F₂ and O₂ are taken as no richer than at 1000 K and 1 bar, and all else is at 0 K. With the Fermi level less than 2.17 eV above the valence-band top its energy is below zero, so it would form until it had pushed the Fermi level back.", "Only the nearest neighbours are listed, so longer bonds may be left out. HSE06 often makes so wide a gap too narrow, by a few tenths of an eV or, in the widest, by over 2 eV, so levels may lie further from one edge or both than is given, and one just inside the true gap may be missed. The edges' error also passes into the formation energies of charged states, and of those with a shallow or localised carrier."], "on_the_method": {"known_error": "Twenty donors' levels were 0.15 eV from measured ones on average, but the seven deeper than 0.1 eV were 0.4 off and the worst 1.4; formation energies were 0.5 eV off for Schottky and Frenkel pairs, nearly all in halides, and a like calculation of neutral oxygen vacancies was 0.8 eV off."}}, "run_times": {"this_property": ["Our DFT code, r²SCAN single point (9 atoms, 96 k-points): 4 s on 4 vCPUs (AMD EPYC).", "Our DFT code, HSE06 single point with band energies (9 atoms, 4×4×4 k-mesh, bands at 2 k-points): 21 s on 16 vCPUs (AMD EPYC).", "Our DFT code, r²SCAN single point with band energies (9 atoms, 150 k-points, bands at 4 k-points): 7 s on 4 vCPUs (AMD EPYC).", "Our DFT code, r²SCAN DFPT Γ-point phonons, permittivity and Born charges with their ground state (9 atoms, 96 k-points, further k-points of its own for the field's response): 13 s on 16 vCPUs (AMD EPYC).", "pydefect, finite-size charge corrections, 13 runs: 2 to 3 s each on 4 vCPUs (AMD EPYC), summing to 28 s.", "Its runs, timed or not, include those on the perfect crystal, and any on an element, but not those behind its hull of competing phases."]}}